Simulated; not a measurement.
{"formula": "CuCoGaF6", "space_group": "P-31c", "property": "magnetic ordering temperature, exchange couplings and magnons", "method": {"name": "r²SCAN+U (U = 2.3 eV on Co) fit to collinear orders' energies, with a classical Monte Carlo", "program": "The DFT code and UppASD 6.0.2", "known_error": "On oxides and fluorides with a U it was mostly too low, and came within a quarter of the measured ordering temperature for 7 of 9 in our first test but only 1 of 11 in a second, where it gave 0.1 to 2 times the measured one, and it was far too high for a ferromagnetic iodide."}, "notes": ["These values belong to the calculated collinear order, which may well not be the real one, and another order would have others.", "The couplings are from the energies of collinear orders, with the relaxed crystal held. 11 runs were made, in cells of up to 36 atoms. The k-meshes have 48 to 144 points.", "The model leaves out anisotropy, which can hold a collinear order against a small gain.", "The Curie–Weiss temperature is much rougher than an ordering temperature, and can have the wrong sign where couplings compete.", "A coupling's neighbours are the number of such pairs that an atom of its first site has, on average.", "With the same couplings, quantum spins S would have mean-field and Curie–Weiss temperatures (S + 1)/S times as large as these classical ones.", "With a U the couplings and magnons may still be too strong. Classical spins order too low, which can hide that in the temperature.", "The remaining notes are on the crystal's structure and ground state.", "In our tests on five chlorides and bromides, the gap in r²SCAN with a U was up to 1.5 eV too narrow. We have tested no fluoride, whose gap may be several eV too narrow.", "r²SCAN+U can choose the wrong magnetic order, or give one to a crystal that really has none."], "caution": "Some of these results are doubtful; see the notes after them.", "structure": {"cell": {"a": 5.223, "c": 9.13}, "sites": [["Cu", "2b", 0, 0, 0], ["Co", "2c", "1/3", "2/3", 0.25], ["Ga", "2d", "2/3", "1/3", 0.25], ["F", "12i", 0.0212, 0.3667, 0.637]], "relaxed_in": "r²SCAN+U (U = 2.3 eV on Co)", "starting_structure": "a calculated one from the Alexandria database"}, "values": {"neel_temperature_K": null, "mean_field_temperature_K": null, "curie_weiss_temperature_K": -1.6, "model_keeps_the_order": false, "magnon_bandwidth_meV": null, "mean_spins_with_what_they_induce_μB": {"Co": 3.0}, "chief_couplings": [{"pair": "Co–Co", "distance_Å": 5.22, "neighbours": 6, "spins": "parallel", "J_meV": -0.04}, {"pair": "Co–Co", "distance_Å": 5.47, "neighbours": 6, "spins": "opposed", "J_meV": -0.02}, {"pair": "Co–Co", "distance_Å": 7.56, "neighbours": 6, "spins": "opposed", "J_meV": -0.01}, {"pair": "Co–Co", "distance_Å": 9.13, "neighbours": 2, "spins": "parallel", "J_meV": 0.0}]}, "ground_state": {"method": "r²SCAN+U", "program": "dft", "energy_above_hull_meV_per_atom": 122, "magnetic_order": "antiferromagnetic", "kind_of_order_is_decided_in_this_method": false}, "notes_on_the_results": {"notes": ["They are fitted to E = −Σ J e·e over pairs of unit vectors, so a positive J favours parallel spins. There are 4 couplings, out to 9.1 Å, which take in those of longer bonds. The fit has no separate term for one bond within that reach, at 9.05 Å, so its coupling is either missing or taken in by others. The fit misses the energies by 0.00 meV per spin, where those energies span 0.26 meV per spin. One of the orders lies 0.08 meV per spin below the calculated order.", "All of one atom's couplings add up to: Co −0.07 meV. In such a sum each counts as positive where it favours this order. In the model, parallel spins lie 0.17 meV per spin above this order, with the structure held.", "Cooled in UppASD, the model ends in a spiral or canted state, 0.10 meV per spin below this order. In that state the Co–Co pairs at 5.22 Å that are parallel in this order have a mean cosine of −0.48, and the Co–Co pairs at 5.47 Å that are opposed in this order have a mean cosine of −0.13.", "In a classical Monte Carlo (UppASD) the cooled state orders at 0.15 K, against 0.47 K in mean field. Since that state isn't the collinear order that was calculated, neither of its temperatures is given as a value.", "The remaining notes are on the crystal's structure and ground state.", "The magnetic order is undecided, since the lowest states are too close to rank with confidence."]}, "run_times": {"this_property": ["r²SCAN+U single point, 2 runs (18 atoms, 144 k-points, spin-polarised): 28 to 40 s each on 4 vCPUs (AMD EPYC).", "r²SCAN+U single point, 9 runs (36 atoms, spin-polarised): from 17 s (75 k-points) to 41 s (54 k-points) on 16 vCPUs (AMD EPYC), summing to 3.6 min.", "UppASD, classical Heisenberg Monte Carlo temperature scan with the model's ground state (2 spins and 20 couplings per cell, supercells of some thousands of spins): 64 s on 16 vCPUs (AMD EPYC).", "Together these used 79 vCPU-minutes."]}}